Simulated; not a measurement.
{"material": "amorphous Al₀.₇Zn₀.₃O₁.₃₅ on 4H-SiC", "family": "amorphous insulators on GaN and silicon carbide", "design": {"channel": "4H-SiC", "host": "Al", "guest": "Zn", "share": 0.3, "nitrogen": 0}, "what": "one periodic stack of amorphous Al₀.₇Zn₀.₃O₁.₃₅ and 4H-SiC(0001), with two interfaces", "formula": "Al36Zn15C120H24O81Si120", "method": "Quenched from the melt with the learned potential PET-MAD, and partly relaxed in r²SCAN with the channel's inner planes held. The barriers use this stack's line-up, HSE06 edges for the channel, and dielectric-dependent PBE0 edges for the vibrating glass. The channel is two mirrored halves, whose backs are capped with hydrogen and face each other across a gap.", "check_against_measurements": {"summary": "Barriers for holes were compared with 18 photoemission values from three groups, mostly of simple oxides on GaN. A change of insulator within one group's values was 0.63 eV off, against 1.03 eV for predicting no change, but among the metal oxides alone it was hardly better than predicting no change. Barriers for electrons failed the same check (1.6 eV off, no better than no change), and oxynitrides, the interface's own dipole and the other properties are unchecked.", "properties": {"barrier for holes": {"bar": "missed, with an error in a change of 0.63 eV, where 0.5 was allowed and predicting no change gives 1.03", "least_change_taken_as_resolved": "0.65 eV"}}, "failed": {"barrier for electrons": "an error in a change of 1.63 eV, against a bar of 0.50 and 1.60 for predicting no change"}}, "known_limit": "Against 12 measured cases on GaN and SiC, ten of this method's conduction edges were within about 0.8 eV, as often high as low. MgO's was about 3 eV too low, and that of an oxide of Al and Ti 1.5 eV too high. So a change in the barrier for electrons between insulators was no better than predicting none.", "caveats": ["By our own rule, a cell is partly crystallised if its cations' strongest Bragg peak is over half a perfect crystal's. Glassy ones have 0.15 to 0.4 of it, and some lie between.", "The hybrid's gaps of these glasses can miss those of real films by about 2 eV either way. Silica's is 9.9 eV against a measured 8.9 (Afanas'ev and Stesmans, 2000), and MgO's barriers on GaN are 2.3 eV for holes and 0.1 for electrons, against a measured 1.2 and 2.8 (Supardan and colleagues, 2019)."], "against_photoemission": "This very pair wasn't compared. In the check's Al₂O₃ on 4H-SiC, the insulator's conduction edge over the channel's valence edge is 0.82 eV below one group's measured value, and the barrier for holes is 0.71 eV above one group's measured value. This design may miss by another amount.", "quench_ps": 13.8, "partly_crystallised": false, "strongest_bragg_peak_of_the_cations": 0.215, "barriers_ev": {"electrons": -0.296, "holes": 3.212}, "r2scan_gap_at_one_k_point_ev": 1.567, "largest_force_left_ev_angstrom": 0.088, "structure_from_learned_potential": {"lattice_angstrom": [[9.228, 5.328, 0.0], [-9.228, 5.328, 0.0], [0.0, 0.0, 45.899]], "sites_fractional": [["Si", 0.9975, 0.4994, 0.5971], ["Si", 0.1702, 0.837, 0.5986], ["Si", 0.0037, 0.0046, 0.5975], ["Si", 0.1659, 0.3343, 0.5965], ["Si", 0.3341, 0.6683, 0.5975], ["Si", 0.3313, 0.1658, 0.598], ["Si", 0.5013, 0.5003, 0.5983], ["Si", 0.6708, 0.8376, 0.598], ["Si", 0.501, 0.0046, 0.5984], ["Si", 0.6678, 0.3325, 0.5979], ["Si", 0.8336, 0.6671, 0.5976], ["Si", 0.8333, 0.1673, 0.5964], ["C", 0.1654, 0.6673, 0.5844], ["C", 0.3345, 0.0015, 0.5837], ["C", 0.1684, 0.1692, 0.583], ["C", 0.3337, 0.501, 0.5837], ["C", 0.5021, 0.8369, 0.5845], ["C", 0.5007, 0.3322, 0.5847], ["C", 0.6679, 0.6692, 0.5838], ["C", 0.836, 0.0023, 0.5836], ["C", 0.6671, 0.1674, 0.5833], ["C", 0.8323, 0.4995, 0.5833], ["C", 0.002, 0.8357, 0.5846], ["C", 0.9995, 0.3348, 0.5832], ["Si", 0.1662, 0.6668, 0.5427], ["Si", 0.3336, 0.0002, 0.5426], ["Si", 0.1671, 0.167, 0.5422], ["Si", 0.3336, 0.5002, 0.5426], ["Si", 0.5004, 0.8341, 0.5429], ["Si", 0.5001, 0.333, 0.5429], ["Si", 0.6667, 0.6672, 0.5427], ["Si", 0.8336, 1.0, 0.5424], ["Si", 0.6663, 0.1667, 0.5423], ["Si", 0.8328, 0.4997, 0.5423], ["Si", 0.0004, 0.8338, 0.5429], ["Si", 0.9998, 0.3337, 0.5421], ["C", 0.1667, 0.5, 0.5286], ["C", 0.3333, 0.8333, 0.5286], ["C", 0.1667, 1.0, 0.5286], ["C", 0.3333, 0.3333, 0.5286], ["C", 0.5, 0.6667, 0.5286], ["C", 0.5, 0.1667, 0.5286], ["C", 0.6667, 0.5, 0.5286], ["C", 0.8333, 0.8333, 0.5286], ["C", 0.6667, 1.0, 0.5286], ["C", 0.8333, 0.3333, 0.5286], ["C", 0.0, 0.6667, 0.5286], ["C", 0.0, 0.1667, 0.5286], ["Si", 0.1667, 0.5, 0.4873], ["Si", 0.3333, 0.8333, 0.4873], ["Si", 0.1667, 1.0, 0.4873], ["Si", 0.3333, 0.3333, 0.4873], ["Si", 0.5, 0.6667, 0.4873], ["Si", 0.5, 0.1667, 0.4873], ["Si", 0.6667, 0.5, 0.4873], ["Si", 0.8333, 0.8333, 0.4873], ["Si", 0.6667, 1.0, 0.4873], ["Si", 0.8333, 0.3333, 0.4873], ["Si", 0.0, 0.6667, 0.4873], ["Si", 0.0, 0.1667, 0.4873], ["C", 0.1667, 0.6667, 0.4736], ["C", 0.3333, 0.0, 0.4736], ["C", 0.1667, 0.1667, 0.4736], ["C", 0.3333, 0.5, 0.4736], ["C", 0.5, 0.8333, 0.4736], ["C", 0.5, 0.3333, 0.4736], ["C", 0.6667, 0.6667, 0.4736], ["C", 0.8333, 0.0, 0.4736], ["C", 0.6667, 0.1667, 0.4736], ["C", 0.8333, 0.5, 0.4736], ["C", 0.0, 0.8333, 0.4736], ["C", 0.0, 0.3333, 0.4736], ["Si", 0.1667, 0.6667, 0.4325], ["Si", 0.3333, 0.0, 0.4325], ["Si", 0.1667, 0.1667, 0.4325], ["Si", 0.3333, 0.5, 0.4325], ["Si", 0.5, 0.8333, 0.4325], ["Si", 0.5, 0.3333, 0.4325], ["Si", 0.6667, 0.6667, 0.4325], ["Si", 0.8333, 0.0, 0.4325], ["Si", 0.6667, 0.1667, 0.4325], ["Si", 0.8333, 0.5, 0.4325], ["Si", 0.0, 0.8333, 0.4325], ["Si", 0.0, 0.3333, 0.4325], ["C", 1.0, 0.5, 0.4189], ["C", 0.1667, 0.8333, 0.4189], ["C", 0.0, 0.0, 0.4189], ["C", 0.1667, 0.3333, 0.4189], ["C", 0.3333, 0.6667, 0.4189], ["C", 0.3333, 0.1667, 0.4189], ["C", 0.5, 0.5, 0.4189], ["C", 0.6667, 0.8333, 0.4189], ["C", 0.5, 1.0, 0.4189], ["C", 0.6667, 0.3333, 0.4189], ["C", 0.8333, 0.6667, 0.4189], ["C", 0.8333, 0.1667, 0.4189], ["Si", 1.0, 0.5, 0.3776], ["Si", 0.1667, 0.8333, 0.3776], ["Si", 0.0, 0.0, 0.3776], ["Si", 0.1667, 0.3333, 0.3776], ["Si", 0.3333, 0.6667, 0.3776], ["Si", 0.3333, 0.1667, 0.3776], ["Si", 0.5, 0.5, 0.3776], ["Si", 0.6667, 0.8333, 0.3776], ["Si", 0.5, 1.0, 0.3776], ["Si", 0.6667, 0.3333, 0.3776], ["Si", 0.8333, 0.6667, 0.3776], ["Si", 0.8333, 0.1667, 0.3776], ["C", 0.1667, 0.6667, 0.3639], ["C", 0.3333, 0.0, 0.3639], ["C", 0.1667, 0.1667, 0.3639], ["C", 0.3333, 0.5, 0.3639], ["C", 0.5, 0.8333, 0.3639], ["C", 0.5, 0.3333, 0.3639], ["C", 0.6667, 0.6667, 0.3639], ["C", 0.8333, 0.0, 0.3639], ["C", 0.6667, 0.1667, 0.3639], ["C", 0.8333, 0.5, 0.3639], ["C", 0.0, 0.8333, 0.3639], ["C", 0.0, 0.3333, 0.3639], ["H", 0.1667, 0.6667, 0.3406], ["H", 0.3333, 0.0, 0.3406], ["H", 0.1667, 0.1667, 0.3406], ["H", 0.3333, 0.5, 0.3406], ["H", 0.5, 0.8333, 0.3406], ["H", 0.5, 0.3333, 0.3406], ["H", 0.6667, 0.6667, 0.3406], ["H", 0.8333, 0.0, 0.3406], ["H", 0.6667, 0.1667, 0.3406], ["H", 0.8333, 0.5, 0.3406], ["H", 0.0, 0.8333, 0.3406], ["H", 0.0, 0.3333, 0.3406], ["Si", 0.9999, 0.4995, 0.0022], ["Si", 0.1695, 0.8423, 0.9997], ["Si", 0.0, 0.0023, 0.9998], ["Si", 0.172, 0.3374, 0.0], ["Si", 0.3301, 0.6715, 0.9999], ["Si", 0.3343, 0.168, 0.0003], ["Si", 0.4973, 0.5007, 0.9992], ["Si", 0.6612, 0.8375, 0.9999], ["Si", 0.505, 0.0078, 0.9998], ["Si", 0.6732, 0.3407, 0.9988], ["Si", 0.8365, 0.6698, 0.0011], ["Si", 0.8348, 0.1687, 0.9993], ["C", 0.1648, 0.6719, 0.0136], ["C", 0.3362, 0.004, 0.0136], ["C", 0.1674, 0.1683, 0.0134], ["C", 0.3339, 0.5052, 0.0136], ["C", 0.4978, 0.8372, 0.0139], ["C", 0.5023, 0.3352, 0.0127], ["C", 0.6665, 0.6697, 0.0122], ["C", 0.8328, 0.0003, 0.0132], ["C", 0.6704, 0.1733, 0.0133], ["C", 0.8345, 0.5032, 0.0146], ["C", 0.0022, 0.838, 0.0138], ["C", 0.0038, 0.3341, 0.0139], ["Si", 0.1665, 0.668, 0.0549], ["Si", 0.3339, 0.0007, 0.0549], ["Si", 0.1665, 0.1669, 0.0548], ["Si", 0.3334, 0.501, 0.0547], ["Si", 0.4997, 0.834, 0.0548], ["Si", 0.5006, 0.3334, 0.0544], ["Si", 0.6663, 0.6671, 0.0543], ["Si", 0.8333, 1.0, 0.0546], ["Si", 0.6673, 0.1681, 0.0545], ["Si", 0.833, 0.5001, 0.0553], ["Si", 0.0006, 0.8342, 0.055], ["Si", 0.0008, 0.3331, 0.0549], ["C", 0.1667, 0.5, 0.0685], ["C", 0.3333, 0.8333, 0.0685], ["C", 0.1667, 1.0, 0.0685], ["C", 0.3333, 0.3333, 0.0685], ["C", 0.5, 0.6667, 0.0685], ["C", 0.5, 0.1667, 0.0685], ["C", 0.6667, 0.5, 0.0685], ["C", 0.8333, 0.8333, 0.0685], ["C", 0.6667, 1.0, 0.0685], ["C", 0.8333, 0.3333, 0.0685], ["C", 0.0, 0.6667, 0.0685], ["C", 0.0, 0.1667, 0.0685], ["Si", 0.1667, 0.5, 0.1097], ["Si", 0.3333, 0.8333, 0.1097], ["Si", 0.1667, 1.0, 0.1097], ["Si", 0.3333, 0.3333, 0.1097], ["Si", 0.5, 0.6667, 0.1097], ["Si", 0.5, 0.1667, 0.1097], ["Si", 0.6667, 0.5, 0.1097], ["Si", 0.8333, 0.8333, 0.1097], ["Si", 0.6667, 1.0, 0.1097], ["Si", 0.8333, 0.3333, 0.1097], ["Si", 0.0, 0.6667, 0.1097], ["Si", 0.0, 0.1667, 0.1097], ["C", 0.1667, 0.6667, 0.1235], ["C", 0.3333, 0.0, 0.1235], ["C", 0.1667, 0.1667, 0.1235], ["C", 0.3333, 0.5, 0.1235], ["C", 0.5, 0.8333, 0.1235], ["C", 0.5, 0.3333, 0.1235], ["C", 0.6667, 0.6667, 0.1235], ["C", 0.8333, 0.0, 0.1235], ["C", 0.6667, 0.1667, 0.1235], ["C", 0.8333, 0.5, 0.1235], ["C", 0.0, 0.8333, 0.1235], ["C", 0.0, 0.3333, 0.1235], ["Si", 0.1667, 0.6667, 0.1646], ["Si", 0.3333, 0.0, 0.1646], ["Si", 0.1667, 0.1667, 0.1646], ["Si", 0.3333, 0.5, 0.1646], ["Si", 0.5, 0.8333, 0.1646], ["Si", 0.5, 0.3333, 0.1646], ["Si", 0.6667, 0.6667, 0.1646], ["Si", 0.8333, 0.0, 0.1646], ["Si", 0.6667, 0.1667, 0.1646], ["Si", 0.8333, 0.5, 0.1646], ["Si", 0.0, 0.8333, 0.1646], ["Si", 0.0, 0.3333, 0.1646], ["C", 1.0, 0.5, 0.1782], ["C", 0.1667, 0.8333, 0.1782], ["C", 0.0, 0.0, 0.1782], ["C", 0.1667, 0.3333, 0.1782], ["C", 0.3333, 0.6667, 0.1782], ["C", 0.3333, 0.1667, 0.1782], ["C", 0.5, 0.5, 0.1782], ["C", 0.6667, 0.8333, 0.1782], ["C", 0.5, 1.0, 0.1782], ["C", 0.6667, 0.3333, 0.1782], ["C", 0.8333, 0.6667, 0.1782], ["C", 0.8333, 0.1667, 0.1782], ["Si", 1.0, 0.5, 0.2194], ["Si", 0.1667, 0.8333, 0.2194], ["Si", 0.0, 0.0, 0.2194], ["Si", 0.1667, 0.3333, 0.2194], ["Si", 0.3333, 0.6667, 0.2194], ["Si", 0.3333, 0.1667, 0.2194], ["Si", 0.5, 0.5, 0.2194], ["Si", 0.6667, 0.8333, 0.2194], ["Si", 0.5, 1.0, 0.2194], ["Si", 0.6667, 0.3333, 0.2194], ["Si", 0.8333, 0.6667, 0.2194], ["Si", 0.8333, 0.1667, 0.2194], ["C", 0.1667, 0.6667, 0.2332], ["C", 0.3333, 0.0, 0.2332], ["C", 0.1667, 0.1667, 0.2332], ["C", 0.3333, 0.5, 0.2332], ["C", 0.5, 0.8333, 0.2332], ["C", 0.5, 0.3333, 0.2332], ["C", 0.6667, 0.6667, 0.2332], ["C", 0.8333, 0.0, 0.2332], ["C", 0.6667, 0.1667, 0.2332], ["C", 0.8333, 0.5, 0.2332], ["C", 0.0, 0.8333, 0.2332], ["C", 0.0, 0.3333, 0.2332], ["H", 0.1667, 0.6667, 0.2565], ["H", 0.3333, 0.0, 0.2565], ["H", 0.1667, 0.1667, 0.2565], ["H", 0.3333, 0.5, 0.2565], ["H", 0.5, 0.8333, 0.2565], ["H", 0.5, 0.3333, 0.2565], ["H", 0.6667, 0.6667, 0.2565], ["H", 0.8333, 0.0, 0.2565], ["H", 0.6667, 0.1667, 0.2565], ["H", 0.8333, 0.5, 0.2565], ["H", 0.0, 0.8333, 0.2565], ["H", 0.0, 0.3333, 0.2565], ["O", 0.9821, 0.4857, 0.634], ["O", 0.4115, 0.4799, 0.8275], ["Zn", 0.1723, 0.1773, 0.8115], ["Al", 0.3488, 0.0768, 0.8381], ["Zn", 0.3806, 0.1063, 0.768], ["O", 0.4616, 0.1586, 0.6838], ["O", 0.0082, 0.6849, 0.811], ["O", 0.8369, 0.5205, 0.7645], ["Al", 0.6649, 0.2561, 0.857], ["O", 0.834, 0.792, 0.7711], ["O", 0.7128, 0.9657, 0.8151], ["O", 0.68, 0.2654, 0.7291], ["Al", 0.3386, 0.3269, 0.9445], ["O", 0.2543, 0.601, 0.8325], ["Al", 0.1547, 0.6985, 0.8355], ["O", 0.4808, 0.3751, 0.9159], ["O", 0.3966, 0.0024, 0.7348], ["Zn", 0.803, 0.8443, 0.7345], ["Zn", 0.2033, 0.6835, 0.6602], ["O", 0.274, 0.7107, 0.7429], ["O", 0.8789, 0.9837, 0.8663], ["O", 0.4747, 0.4793, 0.9645], ["O", 0.6476, 0.2243, 0.8955], ["O", 0.3156, 0.2132, 0.7361], ["O", 0.7275, 0.4375, 0.8464], ["Al", 0.2948, 0.2579, 0.882], ["O", 0.4554, 0.6674, 0.7839], ["Al", 0.1621, 0.1799, 0.6553], ["O", 0.9878, 0.4857, 0.9667], ["O", 0.6799, 0.847, 0.6339], ["O", 0.1788, 0.091, 0.8594], ["Al", 0.848, 0.6209, 0.8328], ["O", 0.7008, 0.3701, 0.9626], ["O", 0.8399, 0.1682, 0.9645], ["O", 0.3386, 0.6724, 0.6328], ["O", 0.8379, 0.5365, 0.6879], ["O", 0.5097, 0.032, 0.6341], ["O", 0.9736, 0.4079, 0.7302], ["Al", 0.2323, 0.841, 0.7251], ["Al", 0.3022, 0.4938, 0.6912], ["O", 0.7011, 0.7333, 0.9151], ["Al", 0.8814, 0.541, 0.9456], ["O", 0.3064, 0.1493, 0.6335], ["O", 0.6114, 0.0201, 0.6877], ["Al", 0.8557, 0.0832, 0.8383], ["O", 0.9565, 0.311, 0.9072], ["Zn", 0.682, 0.8451, 0.8845], ["O", 0.5546, 0.296, 0.7813], ["Al", 0.1474, 0.5238, 0.7445], ["O", 0.2591, 0.8459, 0.687], ["Al", 0.6207, 0.0599, 0.804], ["Zn", 0.8182, 0.8303, 0.9465], ["O", 0.0052, 0.1981, 0.8155], ["Al", 0.3988, 0.5735, 0.859], ["O", 0.2618, 0.4135, 0.8787], ["Al", 0.8337, 0.3991, 0.7075], ["O", 0.7706, 0.8747, 0.6964], ["O", 0.2759, 0.0832, 0.8043], ["Zn", 0.3885, 0.8548, 0.8775], ["Al", 0.2334, 0.7525, 0.9418], ["O", 0.5022, 0.5014, 0.6331], ["O", 0.0633, 0.6483, 0.9248], ["Al", 0.721, 0.3378, 0.7657], ["O", 0.4396, 0.2665, 0.8568], ["Al", 0.5619, 0.9201, 0.94], ["Zn", 0.0084, 0.3198, 0.9467], ["Al", 0.5413, 0.1042, 0.711], ["O", 0.1897, 0.846, 0.6341], ["Al", 0.2918, 0.9952, 0.6603], ["O", 0.5156, 0.0176, 0.9644], ["O", 0.6871, 0.3316, 0.6346], ["Al", 0.4482, 0.8049, 0.7616], ["Al", 0.9713, 0.273, 0.7829], ["O", 0.3158, 0.683, 0.9648], ["Al", 0.7849, 0.1741, 0.8971], ["O", 0.0077, 0.1825, 0.6765], ["O", 0.5621, 0.5575, 0.8724], ["O", 0.0833, 0.8045, 0.7462], ["O", 0.8361, 0.652, 0.6327], ["Zn", 0.9754, 0.2309, 0.7135], ["Al", 0.299, 0.5213, 0.8016], ["O", 0.1856, 0.0585, 0.6808], ["O", 0.8293, 0.2885, 0.678], ["Al", 0.9455, 0.7049, 0.7705], ["O", 0.142, 0.3176, 0.6322], ["O", 0.0262, 0.1971, 0.7535], ["Al", 0.221, 0.2937, 0.7487], ["O", 0.0552, 0.8887, 0.9083], ["O", 0.5427, 0.1159, 0.8334], ["O", 0.0142, 0.0221, 0.6332], ["O", 0.0034, 0.9898, 0.9631], ["O", 0.6503, 0.8475, 0.9641], ["O", 0.2727, 0.8836, 0.8492], ["Al", 0.3349, 0.2053, 0.6982], ["Al", 0.5938, 0.8512, 0.7004], ["Zn", 0.0917, 0.4458, 0.8798], ["O", 0.3086, 0.3378, 0.6809], ["O", 0.3198, 0.1632, 0.9638], ["O", 0.2915, 0.3565, 0.7837], ["O", 0.1826, 0.8664, 0.9628], ["Al", 0.5606, 0.456, 0.8424], ["O", 0.8021, 0.5463, 0.9108], ["Al", 0.6736, 0.1572, 0.6543], ["O", 0.1839, 0.3346, 0.9636], ["Zn", 0.5054, 0.4406, 0.786], ["Zn", 0.5811, 0.2717, 0.9297], ["O", 0.1442, 0.4881, 0.6775], ["Zn", 0.6721, 0.7706, 0.7968], ["Al", 1.0, 0.3325, 0.6558], ["O", 0.4573, 0.6733, 0.689], ["O", 0.2184, 0.1813, 0.9174], ["O", 0.5964, 0.8602, 0.7387], ["O", 0.8504, 0.6705, 0.9652], ["Al", 0.981, 0.6811, 0.8939], ["O", 0.7815, 0.2279, 0.7865], ["O", 0.9243, 0.7495, 0.8625], ["Al", 0.8268, 0.5047, 0.651], ["O", 0.3878, 0.8504, 0.9192], ["O", 0.8295, 0.1724, 0.6326], ["O", 0.6907, 0.0005, 0.9117], ["Al", 0.6348, 0.5528, 0.9063], ["O", 0.1197, 0.4615, 0.7819], ["Zn", 0.5127, 0.6683, 0.6485], ["Al", 0.1517, 0.0136, 0.9395], ["O", 0.0576, 0.6029, 0.868], ["Zn", 0.8559, 0.9595, 0.6598], ["O", 0.4897, 0.7577, 0.8686], ["O", 0.8009, 0.1943, 0.8575], ["O", 0.2517, 0.4496, 0.7292], ["O", 0.47, 0.9459, 0.7847], ["Al", 0.0159, 0.9398, 0.8732], ["O", 0.6864, 0.6052, 0.8164]]}, "structure_after_r2scan": {"lattice_angstrom": [[9.228, 5.328, 0.0], [-9.228, 5.328, 0.0], [0.0, 0.0, 45.899]], "sites_fractional": [["Si", 0.9963, 0.4974, 0.597], ["Si", 0.1693, 0.8344, 0.5984], ["Si", 0.0015, 0.0016, 0.5968], ["Si", 0.1647, 0.3319, 0.5962], ["Si", 0.3329, 0.6661, 0.5973], ["Si", 0.3293, 0.1629, 0.5979], ["Si", 0.5001, 0.4977, 0.598], ["Si", 0.669, 0.8345, 0.5977], ["Si", 0.5007, 0.0024, 0.5981], ["Si", 0.6661, 0.3303, 0.5974], ["Si", 0.8327, 0.6655, 0.5973], ["Si", 0.8326, 0.1659, 0.5959], ["C", 0.1643, 0.6652, 0.5845], ["C", 0.3338, 0.9995, 0.5838], ["C", 0.167, 0.1671, 0.5829], ["C", 0.3327, 0.499, 0.5837], ["C", 0.5008, 0.8347, 0.5844], ["C", 0.4989, 0.3297, 0.5847], ["C", 0.667, 0.667, 0.5837], ["C", 0.8341, 0.0001, 0.5835], ["C", 0.6664, 0.1658, 0.5831], ["C", 0.8313, 0.4979, 0.5833], ["C", 0.0012, 0.8336, 0.5845], ["C", 0.999, 0.3335, 0.5831], ["Si", 0.166, 0.6663, 0.5427], ["Si", 0.3335, 0.9999, 0.5426], ["Si", 0.167, 0.1667, 0.5421], ["Si", 0.3333, 0.4998, 0.5426], ["Si", 0.5003, 0.8337, 0.5428], ["Si", 0.4997, 0.3324, 0.5429], ["Si", 0.6666, 0.6668, 0.5427], ["Si", 0.8332, 0.9996, 0.5423], ["Si", 0.6662, 0.1664, 0.5422], ["Si", 0.8327, 0.4994, 0.5423], ["Si", 0.0004, 0.8334, 0.5428], ["Si", 0.9998, 0.3336, 0.542], ["C", 0.1667, 0.5, 0.5286], ["C", 0.3333, 0.8333, 0.5286], ["C", 0.1667, 1.0, 0.5286], ["C", 0.3333, 0.3333, 0.5286], ["C", 0.5, 0.6667, 0.5286], ["C", 0.5, 0.1667, 0.5286], ["C", 0.6667, 0.5, 0.5286], ["C", 0.8333, 0.8333, 0.5286], ["C", 0.6667, 1.0, 0.5286], ["C", 0.8333, 0.3333, 0.5286], ["C", 0.0, 0.6667, 0.5286], ["C", 0.0, 0.1667, 0.5286], ["Si", 0.1667, 0.5, 0.4873], ["Si", 0.3333, 0.8333, 0.4873], ["Si", 0.1667, 1.0, 0.4873], ["Si", 0.3333, 0.3333, 0.4873], ["Si", 0.5, 0.6667, 0.4873], ["Si", 0.5, 0.1667, 0.4873], ["Si", 0.6667, 0.5, 0.4873], ["Si", 0.8333, 0.8333, 0.4873], ["Si", 0.6667, 1.0, 0.4873], ["Si", 0.8333, 0.3333, 0.4873], ["Si", 0.0, 0.6667, 0.4873], ["Si", 0.0, 0.1667, 0.4873], ["C", 0.1667, 0.6667, 0.4736], ["C", 0.3333, 0.0, 0.4736], ["C", 0.1667, 0.1667, 0.4736], ["C", 0.3333, 0.5, 0.4736], ["C", 0.5, 0.8333, 0.4736], ["C", 0.5, 0.3333, 0.4736], ["C", 0.6667, 0.6667, 0.4736], ["C", 0.8333, 0.0, 0.4736], ["C", 0.6667, 0.1667, 0.4736], ["C", 0.8333, 0.5, 0.4736], ["C", 0.0, 0.8333, 0.4736], ["C", 0.0, 0.3333, 0.4736], ["Si", 0.1667, 0.6667, 0.4325], ["Si", 0.3333, 0.0, 0.4325], ["Si", 0.1667, 0.1667, 0.4325], ["Si", 0.3333, 0.5, 0.4325], ["Si", 0.5, 0.8333, 0.4325], ["Si", 0.5, 0.3333, 0.4325], ["Si", 0.6667, 0.6667, 0.4325], ["Si", 0.8333, 0.0, 0.4325], ["Si", 0.6667, 0.1667, 0.4325], ["Si", 0.8333, 0.5, 0.4325], ["Si", 0.0, 0.8333, 0.4325], ["Si", 0.0, 0.3333, 0.4325], ["C", 1.0, 0.5, 0.4189], ["C", 0.1667, 0.8333, 0.4189], ["C", 0.0, 0.0, 0.4189], ["C", 0.1667, 0.3333, 0.4189], ["C", 0.3333, 0.6667, 0.4189], ["C", 0.3333, 0.1667, 0.4189], ["C", 0.5, 0.5, 0.4189], ["C", 0.6667, 0.8333, 0.4189], ["C", 0.5, 1.0, 0.4189], ["C", 0.6667, 0.3333, 0.4189], ["C", 0.8333, 0.6667, 0.4189], ["C", 0.8333, 0.1667, 0.4189], ["Si", 1.0, 0.5, 0.3776], ["Si", 0.1667, 0.8333, 0.3776], ["Si", 0.0, 0.0, 0.3776], ["Si", 0.1667, 0.3333, 0.3776], ["Si", 0.3333, 0.6667, 0.3776], ["Si", 0.3333, 0.1667, 0.3776], ["Si", 0.5, 0.5, 0.3776], ["Si", 0.6667, 0.8333, 0.3776], ["Si", 0.5, 1.0, 0.3776], ["Si", 0.6667, 0.3333, 0.3776], ["Si", 0.8333, 0.6667, 0.3776], ["Si", 0.8333, 0.1667, 0.3776], ["C", 0.1667, 0.6667, 0.3639], ["C", 0.3333, 0.0, 0.3639], ["C", 0.1667, 0.1667, 0.3639], ["C", 0.3333, 0.5, 0.3639], ["C", 0.5, 0.8333, 0.3639], ["C", 0.5, 0.3333, 0.3639], ["C", 0.6667, 0.6667, 0.3639], ["C", 0.8333, 0.0, 0.3639], ["C", 0.6667, 0.1667, 0.3639], ["C", 0.8333, 0.5, 0.3639], ["C", 0.0, 0.8333, 0.3639], ["C", 0.0, 0.3333, 0.3639], ["H", 0.1667, 0.6667, 0.3406], ["H", 0.3333, 0.0, 0.3406], ["H", 0.1667, 0.1667, 0.3406], ["H", 0.3333, 0.5, 0.3406], ["H", 0.5, 0.8333, 0.3406], ["H", 0.5, 0.3333, 0.3406], ["H", 0.6667, 0.6667, 0.3406], ["H", 0.8333, 0.0, 0.3406], ["H", 0.6667, 0.1667, 0.3406], ["H", 0.8333, 0.5, 0.3406], ["H", 0.0, 0.8333, 0.3406], ["H", 0.0, 0.3333, 0.3406], ["Si", 0.9983, 0.4955, 0.0018], ["Si", 0.1683, 0.8383, 0.9997], ["Si", 0.998, 0.9983, 0.9996], ["Si", 0.1706, 0.3341, 0.9997], ["Si", 0.3297, 0.6683, 0.9997], ["Si", 0.3332, 0.1644, 0.0005], ["Si", 0.4958, 0.4967, 0.9985], ["Si", 0.6604, 0.8338, 0.9996], ["Si", 0.5039, 0.0049, 0.9994], ["Si", 0.6713, 0.3373, 0.999], ["Si", 0.8358, 0.6662, 0.0008], ["Si", 0.833, 0.1651, 0.999], ["C", 0.1637, 0.6682, 0.0133], ["C", 0.3353, 0.0007, 0.0134], ["C", 0.1661, 0.1653, 0.0132], ["C", 0.3335, 0.5025, 0.0133], ["C", 0.4972, 0.8347, 0.0136], ["C", 0.501, 0.3325, 0.0127], ["C", 0.6655, 0.6662, 0.0117], ["C", 0.8316, 0.9975, 0.013], ["C", 0.6688, 0.17, 0.0132], ["C", 0.8337, 0.5003, 0.0145], ["C", 0.0012, 0.8348, 0.0136], ["C", 0.0025, 0.3309, 0.0137], ["Si", 0.1661, 0.6673, 0.0548], ["Si", 0.3339, 0.0001, 0.0548], ["Si", 0.1661, 0.1663, 0.0547], ["Si", 0.3333, 0.5006, 0.0545], ["Si", 0.4995, 0.8337, 0.0547], ["Si", 0.5004, 0.3329, 0.0544], ["Si", 0.666, 0.6664, 0.0542], ["Si", 0.8331, 0.9995, 0.0545], ["Si", 0.667, 0.1675, 0.0545], ["Si", 0.8329, 0.4996, 0.0552], ["Si", 0.0004, 0.8336, 0.0549], ["Si", 0.0007, 0.3325, 0.0548], ["C", 0.1667, 0.5, 0.0685], ["C", 0.3333, 0.8333, 0.0685], ["C", 0.1667, 1.0, 0.0685], ["C", 0.3333, 0.3333, 0.0685], ["C", 0.5, 0.6667, 0.0685], ["C", 0.5, 0.1667, 0.0685], ["C", 0.6667, 0.5, 0.0685], ["C", 0.8333, 0.8333, 0.0685], ["C", 0.6667, 1.0, 0.0685], ["C", 0.8333, 0.3333, 0.0685], ["C", 0.0, 0.6667, 0.0685], ["C", 0.0, 0.1667, 0.0685], ["Si", 0.1667, 0.5, 0.1097], ["Si", 0.3333, 0.8333, 0.1097], ["Si", 0.1667, 1.0, 0.1097], ["Si", 0.3333, 0.3333, 0.1097], ["Si", 0.5, 0.6667, 0.1097], ["Si", 0.5, 0.1667, 0.1097], ["Si", 0.6667, 0.5, 0.1097], ["Si", 0.8333, 0.8333, 0.1097], ["Si", 0.6667, 1.0, 0.1097], ["Si", 0.8333, 0.3333, 0.1097], ["Si", 0.0, 0.6667, 0.1097], ["Si", 0.0, 0.1667, 0.1097], ["C", 0.1667, 0.6667, 0.1235], ["C", 0.3333, 0.0, 0.1235], ["C", 0.1667, 0.1667, 0.1235], ["C", 0.3333, 0.5, 0.1235], ["C", 0.5, 0.8333, 0.1235], ["C", 0.5, 0.3333, 0.1235], ["C", 0.6667, 0.6667, 0.1235], ["C", 0.8333, 0.0, 0.1235], ["C", 0.6667, 0.1667, 0.1235], ["C", 0.8333, 0.5, 0.1235], ["C", 0.0, 0.8333, 0.1235], ["C", 0.0, 0.3333, 0.1235], ["Si", 0.1667, 0.6667, 0.1646], ["Si", 0.3333, 0.0, 0.1646], ["Si", 0.1667, 0.1667, 0.1646], ["Si", 0.3333, 0.5, 0.1646], ["Si", 0.5, 0.8333, 0.1646], ["Si", 0.5, 0.3333, 0.1646], ["Si", 0.6667, 0.6667, 0.1646], ["Si", 0.8333, 0.0, 0.1646], ["Si", 0.6667, 0.1667, 0.1646], ["Si", 0.8333, 0.5, 0.1646], ["Si", 0.0, 0.8333, 0.1646], ["Si", 0.0, 0.3333, 0.1646], ["C", 1.0, 0.5, 0.1782], ["C", 0.1667, 0.8333, 0.1782], ["C", 0.0, 0.0, 0.1782], ["C", 0.1667, 0.3333, 0.1782], ["C", 0.3333, 0.6667, 0.1782], ["C", 0.3333, 0.1667, 0.1782], ["C", 0.5, 0.5, 0.1782], ["C", 0.6667, 0.8333, 0.1782], ["C", 0.5, 1.0, 0.1782], ["C", 0.6667, 0.3333, 0.1782], ["C", 0.8333, 0.6667, 0.1782], ["C", 0.8333, 0.1667, 0.1782], ["Si", 1.0, 0.5, 0.2194], ["Si", 0.1667, 0.8333, 0.2194], ["Si", 0.0, 0.0, 0.2194], ["Si", 0.1667, 0.3333, 0.2194], ["Si", 0.3333, 0.6667, 0.2194], ["Si", 0.3333, 0.1667, 0.2194], ["Si", 0.5, 0.5, 0.2194], ["Si", 0.6667, 0.8333, 0.2194], ["Si", 0.5, 1.0, 0.2194], ["Si", 0.6667, 0.3333, 0.2194], ["Si", 0.8333, 0.6667, 0.2194], ["Si", 0.8333, 0.1667, 0.2194], ["C", 0.1667, 0.6667, 0.2332], ["C", 0.3333, 0.0, 0.2332], ["C", 0.1667, 0.1667, 0.2332], ["C", 0.3333, 0.5, 0.2332], ["C", 0.5, 0.8333, 0.2332], ["C", 0.5, 0.3333, 0.2332], ["C", 0.6667, 0.6667, 0.2332], ["C", 0.8333, 0.0, 0.2332], ["C", 0.6667, 0.1667, 0.2332], ["C", 0.8333, 0.5, 0.2332], ["C", 0.0, 0.8333, 0.2332], ["C", 0.0, 0.3333, 0.2332], ["H", 0.1667, 0.6667, 0.2565], ["H", 0.3333, 0.0, 0.2565], ["H", 0.1667, 0.1667, 0.2565], ["H", 0.3333, 0.5, 0.2565], ["H", 0.5, 0.8333, 0.2565], ["H", 0.5, 0.3333, 0.2565], ["H", 0.6667, 0.6667, 0.2565], ["H", 0.8333, 0.0, 0.2565], ["H", 0.6667, 0.1667, 0.2565], ["H", 0.8333, 0.5, 0.2565], ["H", 0.0, 0.8333, 0.2565], ["H", 0.0, 0.3333, 0.2565], ["O", 0.9781, 0.4813, 0.6341], ["O", 0.4063, 0.455, 0.8263], ["Zn", 0.1583, 0.1528, 0.8127], ["Al", 0.3374, 0.0522, 0.838], ["Zn", 0.3614, 0.107, 0.7672], ["O", 0.4469, 0.1422, 0.6849], ["O", 0.0063, 0.6651, 0.8112], ["O", 0.8258, 0.5024, 0.7659], ["Al", 0.6391, 0.2324, 0.8574], ["O", 0.8416, 0.7819, 0.7708], ["O", 0.7126, 0.9479, 0.8161], ["O", 0.6657, 0.2553, 0.7295], ["Al", 0.3337, 0.3156, 0.9446], ["O", 0.248, 0.5767, 0.8316], ["Al", 0.1516, 0.6769, 0.8353], ["O", 0.4725, 0.3554, 0.9152], ["O", 0.3917, 0.9928, 0.7375], ["Zn", 0.7967, 0.829, 0.7348], ["Zn", 0.2009, 0.6768, 0.6602], ["O", 0.2745, 0.6899, 0.7418], ["O", 0.8781, 0.9681, 0.8664], ["O", 0.4717, 0.4708, 0.9637], ["O", 0.6337, 0.2049, 0.8965], ["O", 0.2894, 0.1909, 0.7358], ["O", 0.7223, 0.4163, 0.8449], ["Al", 0.3032, 0.2456, 0.8832], ["O", 0.4345, 0.6046, 0.7796], ["Al", 0.155, 0.1721, 0.6546], ["O", 0.983, 0.4768, 0.9664], ["O", 0.6766, 0.8404, 0.6338], ["O", 0.1818, 0.0747, 0.86], ["Al", 0.8491, 0.6026, 0.8339], ["O", 0.6958, 0.3633, 0.9626], ["O", 0.8347, 0.1619, 0.9641], ["O", 0.3366, 0.6685, 0.6328], ["O", 0.822, 0.5227, 0.6875], ["O", 0.5125, 0.0286, 0.634], ["O", 0.9623, 0.399, 0.729], ["Al", 0.2347, 0.8261, 0.7265], ["Al", 0.2928, 0.48, 0.6917], ["O", 0.6938, 0.7134, 0.9146], ["Al", 0.874, 0.5291, 0.9458], ["O", 0.3006, 0.1421, 0.6335], ["O", 0.6012, 0.0033, 0.6902], ["Al", 0.8492, 0.0702, 0.8399], ["O", 0.9499, 0.2939, 0.9066], ["Zn", 0.6771, 0.8281, 0.8846], ["O", 0.5354, 0.3012, 0.7803], ["Al", 0.1337, 0.5062, 0.7442], ["O", 0.2544, 0.8372, 0.6881], ["Al", 0.6062, 0.0268, 0.8041], ["Zn", 0.8114, 0.8174, 0.9459], ["O", 0.9917, 0.1806, 0.8157], ["Al", 0.3977, 0.5522, 0.858], ["O", 0.26, 0.3951, 0.878], ["Al", 0.8193, 0.3881, 0.7077], ["O", 0.7677, 0.8615, 0.6962], ["O", 0.2618, 0.0573, 0.8044], ["Zn", 0.3861, 0.8347, 0.8772], ["Al", 0.23, 0.7444, 0.9416], ["O", 0.5013, 0.4961, 0.6328], ["O", 0.0619, 0.6366, 0.9245], ["Al", 0.7004, 0.3227, 0.7667], ["O", 0.4453, 0.2455, 0.8569], ["Al", 0.5555, 0.9084, 0.94], ["Zn", 0.0043, 0.3102, 0.9463], ["Al", 0.5295, 0.0903, 0.7118], ["O", 0.1882, 0.8399, 0.6342], ["Al", 0.2825, 0.985, 0.6608], ["O", 0.5141, 0.0144, 0.9635], ["O", 0.685, 0.3282, 0.6343], ["Al", 0.4444, 0.7603, 0.7617], ["Al", 0.9495, 0.2506, 0.7829], ["O", 0.3171, 0.6802, 0.9645], ["Al", 0.7745, 0.1596, 0.8975], ["O", 0.0018, 0.1753, 0.6759], ["O", 0.5566, 0.5333, 0.8714], ["O", 0.0807, 0.7758, 0.7468], ["O", 0.8358, 0.6513, 0.6325], ["Zn", 0.9493, 0.215, 0.712], ["Al", 0.2752, 0.4833, 0.8014], ["O", 0.1731, 0.0462, 0.68], ["O", 0.8193, 0.2745, 0.6789], ["Al", 0.9437, 0.6848, 0.7714], ["O", 0.1389, 0.3124, 0.6319], ["O", 0.9952, 0.1739, 0.7523], ["Al", 0.1894, 0.2657, 0.7487], ["O", 0.0512, 0.8761, 0.9091], ["O", 0.5295, 0.0898, 0.8321], ["O", 0.0097, 0.0165, 0.6326], ["O", 0.9983, 0.9823, 0.9629], ["O", 0.6473, 0.8392, 0.9637], ["O", 0.2671, 0.8605, 0.8491], ["Al", 0.3199, 0.1906, 0.6982], ["Al", 0.5899, 0.8357, 0.701], ["Zn", 0.091, 0.4268, 0.88], ["O", 0.302, 0.3265, 0.6807], ["O", 0.3199, 0.1566, 0.9639], ["O", 0.2553, 0.3164, 0.7844], ["O", 0.1801, 0.8594, 0.9626], ["Al", 0.5603, 0.4398, 0.8401], ["O", 0.7989, 0.5305, 0.9104], ["Al", 0.6739, 0.1548, 0.6532], ["O", 0.1814, 0.3291, 0.9631], ["Zn", 0.4859, 0.4483, 0.7807], ["Zn", 0.5673, 0.2443, 0.9321], ["O", 0.1395, 0.4803, 0.6771], ["Zn", 0.7088, 0.7753, 0.8007], ["Al", 0.9965, 0.3257, 0.6552], ["O", 0.4513, 0.6584, 0.6893], ["O", 0.2136, 0.1667, 0.9176], ["O", 0.5965, 0.8267, 0.7394], ["O", 0.8495, 0.6635, 0.9649], ["Al", 0.9786, 0.6621, 0.8937], ["O", 0.7568, 0.202, 0.786], ["O", 0.9279, 0.7358, 0.8629], ["Al", 0.8223, 0.5021, 0.6504], ["O", 0.3841, 0.8399, 0.9187], ["O", 0.8301, 0.1739, 0.6321], ["O", 0.6832, 0.9833, 0.9113], ["Al", 0.6295, 0.5331, 0.9056], ["O", 0.1002, 0.4393, 0.7814], ["Zn", 0.5079, 0.6608, 0.6484], ["Al", 0.1454, 0.0009, 0.9399], ["O", 0.0524, 0.5807, 0.8677], ["Zn", 0.8536, 0.9383, 0.6595], ["O", 0.4857, 0.7368, 0.8675], ["O", 0.7824, 0.1718, 0.8581], ["O", 0.2329, 0.4253, 0.7292], ["O", 0.4637, 0.89, 0.7865], ["Al", 0.0156, 0.9259, 0.8742], ["O", 0.6959, 0.604, 0.8186]]}, "definitions": "The barrier for holes is the channel's valence edge less the insulator's, and that for electrons is the insulator's conduction edge less the channel's. By our own rule, the glass's valence edge passes over one filled level for every 20 anions, which in oxides usually puts it 0.2 to 0.7 eV under the highest, and with nitrogen can put it further. Its conduction edge passes over up to as many empty levels that are spread over fewer than ten atoms.", "run_times": ["r²SCAN and HSE06 on the channel's crystal (8 atoms): 8 s on 16 vCPUs (Intel Xeon).", "melt, quench and vibrations of the glass with PET-MAD, 6 runs (127 atoms): 2,725 to 2,866 s each on 4 vCPUs (AMD EPYC).", "r²SCAN relaxation of the glass in the DFT code, 6 runs (127 atoms): 168 to 658 s each on 16 vCPUs (AMD EPYC, Intel Xeon).", "levels of the glass in the DFT code, once with HSE06 and twice with dielectric-dependent PBE0, 6 runs (127 atoms): 252 to 1,050 s each on 16 vCPUs (AMD EPYC, Intel Xeon).", "melt and quench of the insulator on the channel with PET-MAD, 10 runs (300 atoms): 1,037 to 1,788 s each on 16 vCPUs (AMD EPYC, Intel Xeon).", "r²SCAN relaxation of the stack in the DFT code, 10 runs (396 atoms): 313 to 825 s each on 16 vCPUs (Intel Xeon)."]}